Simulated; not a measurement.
{"film": "amorphous In–Zn oxide (In:Zn = 1:5)", "defect": "one added H", "method": "Plane-wave PAW DFT in VASP 6.6.1, with the potentials In_d, Ga_d_GW, Zn, O and H, at 450 eV, in a periodic amorphous cell of about 72 metal atoms, made self-consistent at the one k-point (¼, ¼, ¼). Each run begins with a rough one in PBEsol, which in a charged cell gives a BRMIX warning, as it starts from neutral atoms. Every run is a single point at a structure that r²SCAN relaxed in our DFT code, in a cell that a learned potential had quenched. A defect's structure is a minimum from a search about one site. It needn't be the lowest there, nor its charge the stable one. The cell has one defect for about 100 O, and a uniform background cancels any charge. Its O are matched to the perfect film's by the least movement, which also names any vacant site, and a distance from the defect is from the nearest of that site and its H. r²SCAN and LAK are meta-GGAs, and HSE06 is a screened hybrid. A shift is a core electron's binding energy, as XPS sees it, less its element's mean in the perfect cell. An initial-state shift has no hole, and is that of the depth of r²SCAN's 1s level, for the metals too. A shift with the hole comes from the cost in total energy of taking an electron from one atom's O 1s, In 3d, Ga 2p or Zn 2p shell and out of the cell, while the valence electrons relax, without spin, and the atoms and the other core electrons are held. That cost less the 1s level's depth is set against its mean over eight O, or two atoms of that metal, drawn at random from the perfect cell, and the difference is added to the initial-state shift. A defect's cell is aligned with the perfect one on the levels of the half of the atoms that lie furthest from the defect. The atoms described are any hydroxyl's O, the nearest metal to any H on metal and, where electrons are trapped, the nearby metal or pair of metals whose spheres gain most s electrons in r²SCAN. Beside an H, those must also match the metals that hold the electrons in our DFT code. If that leaves no O or no metal, the most changed one is added, which is that within 4 Å whose 1s level the defect moves most, up or down. In, Ga and Zn count as bonded to O within 2.65, 2.35 and 2.5 Å, and to H within 2.45, 2.2 and 2.25, and H to O within 1.3.", "film's_making": "The film is modelled by 6 cubic, periodic and stoichiometric cells of 150 atoms, with no surface and no hydrogen of their own. A learned potential cooled each from a melt, at 30 K/ps from 1,900 to 700 K, at no pressure. Most compositions were cooled more slowly, but those like this one then tend to crystallise. 2 more of this film's cells were dropped for beginning to crystallise. r²SCAN relaxed the cells to zero pressure, though a cube keeps a shear stress of about 1 GPa, and aged them: it put a vacancy (neutral, and +2) or a proton at each O, or a hydride beside each metal atom, relaxed, undid that and relaxed again, and kept any form that was over 0.04 eV lower with no O–O or metal–metal bond. A wider search can still find lower ones. A sputtered or ALD film isn't made so, and its structure may differ.", "known_errors": "An initial-state shift can have the wrong sign beside a defect: in our first 450 or so defects, r²SCAN's hole added 0.4 to 1.0 eV at a hydroxyl, and took 0.3 to 1.0 eV from a metal with trapped electrons, 0.2 ± 0.1 from a hydride's metal and 0.1 ± 0.2 from an O beside a vacancy. Beside a charged defect that was alone, with no free carriers, the shifts would be roughly 0.2 eV higher for each positive charge and lower for each negative one, which can be 100% of them, and that isn't added. The few drawn atoms leave the zero of the shifts with a hole unsure by about 0.04 eV, or 8% of a shift of 0.5 eV. In five defects' cells, a cutoff of 600 eV or four k-points moved r²SCAN's shifts by at most 0.01 eV, or 2% of their mean size. Between gases, such shifts were within about 5% of those of PySCF with all electrons, though each metal had only two or three gases. No larger cell was tried, and no second code has repeated a film.", "lab_check": "Against hydroxyls' measured O 1s shifts in eight crystalline hydroxides and oxyhydroxides, r²SCAN's were 14% (0.16 eV) off on average, mostly too small, which passes our bar of 25%. LAK's and HSE06's were 12% off. In amorphous InGaZnO₄, ZnGa₂O₄ and ZnAl₂O₄, seven separations of O 1s from a metal's line, less the same in that metal's own oxide, were 92% (0.23 eV) off in r²SCAN, which misses that bar, though the sources themselves scatter by 0.1 to 0.3 eV. The shifts of metal–metal bonds in GaSe and InSe had the right sign and were 33% too small, but are too few for a test. No shift at a vacancy or a hydride was checked.", "series": "XPS shifts: added H atoms in amorphous In–Zn oxide (In:Zn = 1:5)", "cell": {"name": "cell 6, site 99", "atoms_with_no_defect": "In12 Zn60 O78", "side_Å": 12.22, "film's_density_g/cm³": 5.92}, "charge": "−1", "hydrogen_is": "a hydroxyl", "atoms_within_4_Å_of_the_defect_or_described_below,_by_their_numbers_in_this_cell,_xyz_in_Å": "H 150: 0.00 0.00 0.00; O 130: 0.24 -0.94 -0.23; O 131: -0.23 1.60 0.07; Zn 27: -1.18 -1.80 -1.19; Zn 70: -1.52 1.46 -1.32; Zn 69: 1.64 1.91 0.14; Zn 36: 1.05 -2.09 1.08; O 79: -2.24 -0.29 -1.89; O 99: -1.22 -0.86 2.71; Zn 22: -0.07 0.82 2.99; Zn 26: -1.58 2.48 1.13; O 135: 1.56 1.69 2.23; O 124: 3.18 0.88 -0.68; O 125: 2.71 -1.20 1.77; O 78: 0.75 2.07 -2.67; O 138: -3.08 1.70 0.02; Zn 59: 1.61 -2.40 -2.14; O 147: 2.22 -2.81 -0.37; O 115: -2.71 -2.46 -0.14; Zn 25: 3.49 -1.06 -0.38; O 127: -0.28 -2.49 -2.77; Zn 16: -2.57 -2.16 1.75; O 74: 2.00 -0.73 -3.14; In 2: -3.87 -0.34 -0.57; Zn 58: -0.53 -4.33 1.21", "about_this_form": ["In r²SCAN this form's highest filled level lies over the conduction edge or within 0.3 eV of it, so in a larger cell the band may take its electrons.", "Its H is bonded as at charge +1, and metals nearby trap the two further electrons. Except in Ga-rich films with no In, such forms nearly always lie over their site's form at +1 in HSE06, even with the Fermi level at the conduction edge."], "atoms": [{"line": "O 1s of atom 130", "is": "a hydroxyl's O", "neighbours_(and_how_many_O_each_metal_has)": "Zn at 1.92 Å (4 O), Zn at 1.93 Å (3 O); H at 0.994 Å", "from_the_defect_Å": 0.99, "in_the_perfect_film": "Zn at 1.87 Å (3 O), Zn at 1.97 Å (4 O), Zn at 2.04 Å (4 O), Zn at 2.19 Å (5 O)", "moved_from_there_Å": 2.16, "initial-state_shift_in_r²SCAN_eV": -0.41, "of_which_the_change_from_the_perfect_film_eV": -0.71, "shift_with_the_hole_eV": {"r²SCAN": 0.29, "LAK": 0.39, "HSE06": 0.23}}, {"line": "Zn 2p of atom 58", "is": "a metal with a share of the trapped electrons", "neighbours": "O at 2.00, 2.04 and 2.09 Å; nearest metal Zn at 2.60 Å", "from_the_defect_Å": 4.53, "in_the_perfect_film": "O at 1.97, 1.97, 1.99 and 2.00 Å; nearest metal Zn at 3.02 Å", "moved_from_there_Å": 0.27, "s_electrons_gained_in_r²SCAN": 0.07, "initial-state_shift_in_r²SCAN_eV": 0.71, "of_which_the_change_from_the_perfect_film_eV": 0.66, "shift_with_the_hole_eV": {"r²SCAN": -0.08, "LAK": -0.11, "HSE06": -0.15}}], "other_atoms_within_4_Å": {"columns": "the atom (and its neighbours), its distance from the defect in Å, its initial-state shift in r²SCAN, and the change in that from the perfect film, in eV", "rows": ["O 131 (Zn3) 1.62 -0.56 0.12", "Zn 27 (4 O) 2.46 -0.36 -0.49", "Zn 70 (4 O) 2.49 -0.26 0.15", "Zn 69 (4 O) 2.52 0.02 0.08", "Zn 36 (3 O) 2.57 0.27 -0.37", "O 79 (InZn3) 2.95 -0.18 -0.07", "O 99 (InZn3) 3.09 0.03 -0.10", "Zn 22 (4 O) 3.10 0.19 0.14", "Zn 26 (4 O) 3.15 -0.25 0.03", "O 135 (InZn3) 3.21 0.55 0.10", "O 124 (InZn3) 3.37 0.32 0.01", "O 125 (In2Zn2, was In2Zn) 3.45 -0.33 -0.05", "O 78 (In2Zn) 3.46 -0.35 -0.08", "O 138 (InZn3) 3.52 -0.52 0.12", "Zn 59 (4 O) 3.59 -0.28 -0.17", "O 147 (Zn5, was Zn4) 3.60 -0.12 -0.09", "O 115 (In2Zn2) 3.66 0.17 0.38", "Zn 25 (5 O, was 4 O) 3.67 0.06 0.12", "O 127 (Zn4) 3.73 0.03 -0.19", "Zn 16 (4 O, was 5 O) 3.79 0.54 0.22", "O 74 (InZn3) 3.79 -0.50 -0.08", "In 2 (6 O) 3.93 0.16 0.15"]}, "initial-state_shifts_in_r²SCAN_of_the_cell's_77_O_other_than_a_hydroxyl's": {"mean_change_from_the_perfect_film_of_the_12_within_4_Å_eV": 0.01, "greatest_eV": {"here": 0.55, "at_the_same_sites_in_the_perfect_film": 0.56}, "number_over_+0.8_eV": {"here": 0, "at_the_same_sites_in_the_perfect_film": 0}}, "rough_addition_to_the_shifts_beside_the_defect_if_it_were_alone,_with_no_background_or_free_carriers,_as_a_point_charge_in_the_film's_calculated_static_permittivity_eV": -0.23, "mean_seconds_for_one_hole_on_16_vCPUs,_with_the_last_two_starting_from_r²SCAN's_orbitals": {"the start in PBEsol": 264, "r²SCAN": 436, "LAK": 960, "HSE06": 3002}, "run_times": ["r²SCAN ground state, with core levels and field gradients, in VASP, 2 runs (150 to 151 atoms): 419 to 516 s each on 16 vCPUs (AMD EPYC).", "single points with a core hole in r²SCAN, then LAK, then HSE06, in VASP, 2 runs (151 atoms): 2,767 to 6,559 s each on 16 vCPUs (AMD EPYC).", "LAK ground state, with core levels and field gradients, in VASP (151 atoms): 394 s on 16 vCPUs (AMD EPYC).", "HSE06 ground state, with core levels and field gradients, in VASP (151 atoms): 2,990 s on 16 vCPUs (AMD EPYC)."]}